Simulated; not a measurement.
{"formula": "Sr5As2OS", "space_group": "P4/mmm", "property": "orbital make-up of the electronic states", "method": {"name": "r²SCAN+rVV10, with Löwdin's projections of the states", "program": "our DFT code", "known_error": "In our tests on 61 crystals, our DFT code and VASP agreed within 0.05 eV on a centre and 1 point on a share nine times in ten, but another choice of orbitals often changes a share by 10 to 60% of itself, and typically moves a centre by 0.1 eV, or by 0.3 for an early metal's d and 0.7 for a metal's p."}, "notes": ["Our DFT code projects the states on free atoms' orbitals, made orthogonal by Löwdin's method, and our own script averages over energy, so counts and shares are approximate.", "A shell's centre is the mean energy of the middle 80% of its filled states, over all its element's atoms, and its marks are the means around their 10% and 90% points. Its count includes its share of the bonds, so a formally empty shell has one too.", "What a shell has below the lowest energy that is counted, as in the 2s bands of N, O and F, is left out, so its count can be short.", "Energies are from the valence-band top, and states are counted down to −12 eV, or −17 for As 4s. A shell may have gaps between its marks, so its centre is a mean and needn't be a level. Weight in a distant band can pull a mark far out, and the centre too.", "The shares of the highest filled and the lowest empty state are means over any states that are degenerate with them. Those within 0.3 eV can differ, since a flatter band nearby can outweigh that state.", "The rest of the states lies in shells that aren't named, such as most elements' outer s, or in no orbital, as between the atoms. Most metals' empty p shells aren't projected on, so their neighbours' counts and shares take in part of that weight.", "The empty d shell of Sr is projected on for the shares, and not for the counts.", "The d shell of Sr is wide enough to take in part of the neighbours' states, so its weight in the filled states can be too high.", "The remaining notes are on the crystal's structure and ground state.", "The gap in r²SCAN+rVV10 is typically 20 to 30% too narrow, by our tests."], "values": {"filled_shells": {"As 4s": {"electrons_per_atom": 1.8, "centre_eV": -9.14, "lower_mark_eV": -9.3, "upper_mark_eV": -9.1}, "As 4p": {"electrons_per_atom": 5.0, "centre_eV": -1.09, "lower_mark_eV": -1.8, "upper_mark_eV": -0.5}, "O 2p": {"electrons_per_atom": 5.4, "centre_eV": -3.4, "lower_mark_eV": -4.0, "upper_mark_eV": -2.5}, "S 3p": {"electrons_per_atom": 5.4, "centre_eV": -2.6, "lower_mark_eV": -3.1, "upper_mark_eV": -2.0}}, "shares_within_0.3_eV_of_the_valence_band_top_percent": {"As 4p": 85, "Sr 4d": 10, "O 2p": 1, "the rest": 3}, "shares_within_0.3_eV_of_the_conduction_band_bottom_percent": {"Sr 4d": 93, "As 4p": 3, "S 3p": 1, "the rest": 4}, "shares_of_the_highest_filled_state_percent": {"As 4p": 94, "Sr 4d": 2, "O 2p": 1, "the rest": 3}, "shares_of_the_lowest_empty_state_percent": {"Sr 4d": 97, "the rest": 3}}, "structure": {"cell": {"a": 4.734, "c": 11.2}, "sites": [["Sr", "1a", 0, 0, 0], ["Sr", "2e", 0, 0.5, 0.5], ["Sr", "2h", 0.5, 0.5, 0.2523], ["As", "2g", 0, 0, 0.2956], ["O", "1d", 0.5, 0.5, 0.5], ["S", "1c", 0.5, 0.5, 0]], "relaxed_in": "r²SCAN+rVV10", "starting_structure": "a calculated one from the Alexandria database"}, "ground_state": {"method": "r²SCAN+rVV10", "program": "our DFT code", "energy_above_hull_meV_per_atom": 66, "magnetic_order": "none"}, "run_times": {"this_property": ["Our DFT code, r²SCAN+rVV10 single point with density of states, 2 runs (9 atoms, 108 k-points, 720-point k-mesh for the density of states): 12 to 14 s each on 16 vCPUs (AMD EPYC).", "Of these, the runs added for the analysis of the shells (methods run: r²SCAN+rVV10) used 3.2 vCPU-minutes.", "Of these, the runs added for the analysis of the band edges (methods run: r²SCAN+rVV10) used 3.7 vCPU-minutes.", "A calculation may also rest on runs that weren't added for it."]}}